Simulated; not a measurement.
{"formula": "Mg2Ag", "space_group": "P-62m", "property": "relaxed structure and formation energy", "method": {"name": "r²SCAN", "program": "dft", "known_error": "On alloys and other crystals with few anions or none in our tests, it missed measured formation enthalpies by 0.05 eV per atom and volumes by 1.5% on average. Its competing phases and elements may have used any of our builds. Put on one zero, their energies agreed within 0.13 meV per atom in nine of ten, but about one magnetic run in fifty ended in another state."}, "notes": ["A learned potential took the relaxation's first steps, and DFT finished it. No distortion of lower symmetry was looked for, except any that an order of spins or orbitals brings, so the crystal may be unstable against one.", "The hull is built from a list of measured and predicted phases of these elements, in the same method. Most of those were relaxed by a learned potential and then loosely by DFT, which in a few left the potential's cell as it was.", "In our tests the cohesive energies of 22 transition metals missed by 0.4 eV per atom on average, and a compound carries its elements' errors in proportion.", "The states at the Fermi level are averaged over about 0.1 eV.", "A label such as Mg1 counts that element's sites, in the structure's order.", "The formation energy is relative to hcp Mg and fcc Ag."], "values": {"formation_energy_eV_per_atom": -0.141, "energy_above_hull_meV_per_atom": 19, "cohesive_energy_eV_per_atom": 2.24, "band_gap_eV": 0.0, "states_at_fermi_level_per_eV_per_atom": 0.32, "unenhanced_sommerfeld_coefficient_mJ_per_K2_per_mol_of_atoms": 0.75, "density_g_per_cm3": 4.44, "volume_Å3_per_atom": 19.53, "magnetic_order": "none", "dimensions_of_bonding": 3, "is_polar": false, "nearest_neighbours_Å": {"Mg–Ag": 2.79}, "neighbours": {"Mg1": "5 Ag (4 at 2.97 and 1 at 3.03 Å) and 8 Mg (2 at 3.12, 2 at 3.15 and 4 at 3.16 Å)", "Mg2": "4 Ag (2 at 2.79 and 2 at 2.88 Å) and 8 Mg (2 at 3.12, 2 at 3.15 and 4 at 3.16 Å) [anticuboctahedron]", "Ag1": "9 Mg (6 at 2.79 and 3 at 3.03 Å) and 2 Ag at 3.15 Å", "Ag2": "9 Mg (3 at 2.88 and 6 at 2.97 Å) and 2 Ag at 3.15 Å"}, "lowest_mixture_of_other_formulas": [{"formula": "Mg54Ag17", "space_group": "Immm", "share_of_atoms": 0.64, "formation_energy_eV_per_atom": -0.126, "structure_is_from": "the Materials Project"}, {"formula": "MgAg", "space_group": "Pm-3m", "share_of_atoms": 0.36, "formation_energy_eV_per_atom": -0.211, "structure_is_from": "the Materials Project"}], "energy_above_that_mixture_meV_per_atom": 16}, "structure": {"cell": {"a": 8.029, "c": 3.148}, "sites": [["Mg", "3f", 0.3772, 0, 0], ["Mg", "3g", 0.7125, 0, 0.5], ["Ag", "1a", 0, 0, 0], ["Ag", "2d", "1/3", "2/3", 0.5]], "relaxed_in": "r²SCAN", "before_relaxation": {"source": "a calculated one from the Alexandria database", "space_group": "P-62m", "cell": {"a": 7.926, "c": 3.332}, "sites": [["Mg", "3f", 0.3818, 0, 0], ["Mg", "3g", 0.7185, 0, 0.5], ["Ag", "1a", 0, 0, 0], ["Ag", "2d", "1/3", "2/3", 0.5]]}}, "notes_on_the_results": {"notes": ["The crystal lies 19 meV per atom above another structure of this formula, one from Alexandria in space group Fd-3m. That structure has a formation energy of −0.160 eV per atom and 19.8 Å³ per atom, and is listed with 24 atoms in its primitive cell. On its own mesh of k-points, that structure's gap is zero in r²SCAN.", "No lower state came from starting with parallel spins."]}, "run_times": {"relaxation_and_ground_state": ["The learned potential PET-MAD, first guess at the structure, which DFT may not use (9 atoms): 11 s on 4 vCPUs (AMD EPYC).", "r²SCAN single point, 5 runs (9 atoms): from 10 s (63 k-points, spin-polarised) to 24 s (576 k-points) on 4 vCPUs (Intel Xeon), summing to 83 s.", "r²SCAN relaxation (9 atoms, 300 k-points, 6 steps): 19 s on 4 vCPUs (Intel Xeon).", "r²SCAN single point with band energies (9 atoms, 325 k-points, bands at 128 k-points): 8 s on 16 vCPUs (Intel Xeon).", "Together these used 9.7 vCPU-minutes."]}}